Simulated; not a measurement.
{"formula": "Rb2CdNp2Se6", "space_group": "C2/m", "property": "Bader charges", "method": {"name": "r²SCAN+rVV10, with Bader's analysis of the density", "program": "our DFT code", "known_error": "In our tests on over 100 crystals, our DFT code's and VASP's mean charges of an element differed by 0.01 e in the median, and by about 0.3 e at most, in perchlorates, where our DFT code's match a calculation with all the electrons."}, "notes": ["A Bader charge is not an oxidation state: in a salt it's usually smaller, and in an alloy it also counts how the atoms share the space.", "Our own script averages the atoms' charges, and gives any maximum of the density on a bond between two like atoms of a non-metal or metalloid to those atoms.", "The values leave out spin–orbit coupling.", "The remaining notes are on the crystal's structure and ground state.", "A partly filled 5f shell has several states in r²SCAN, and a calculation can end in one that is up to 0.1 eV per atom above the lowest, with another gap and another ranking of the magnetic orders.", "The ground state's moments on neptunium are the spins alone, without the orbital moments that spin–orbit coupling brings. The real moments on neptunium, and their order, may be quite different, or they may vanish.", "r²SCAN puts the filled 5f levels of neptunium too high and the empty ones too low, so the real gap may be much wider than r²SCAN's.", "r²SCAN+rVV10 can choose the wrong magnetic order, or give one to a crystal that really has none."], "structure": {"cell": {"a": 7.19, "b": 12.37, "c": 8.349, "beta": 105.65}, "sites": [["Rb", "4g", 0, 0.162, 0], ["Cd", "2c", 0, 0, 0.5], ["Np", "4h", 0, 0.3333, 0.5], ["Se", "4i", 0.2721, 0, 0.3092], ["Se", "8j", 0.2337, 0.1711, 0.6945]], "relaxed_in": "r²SCAN+rVV10", "starting_structure": "a calculated one from the Alexandria database"}, "values": {"mean_charges_e": {"Rb": 0.81, "Cd": 0.91, "Np": 1.93, "Se": -1.06}, "mean_basin_volumes_Å3": {"Rb": 29.2, "Cd": 18.7, "Np": 20.3, "Se": 37.3}}, "ground_state": {"method": "r²SCAN+rVV10", "program": "our DFT code", "energy_above_hull_meV_per_atom": 51, "magnetic_order": "antiferromagnetic"}, "notes_on_the_results": {"notes": ["The basins leave out 4% of the cell, where the density is under 0.001 electrons per bohr³."]}, "run_times": {"this_property": ["Our DFT code, r²SCAN+rVV10 single point with Bader charges (22 atoms, 147 k-points, spin-polarised): 7.7 min on 32 vCPUs (Intel Xeon)."]}}